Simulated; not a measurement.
{"formula": "Ag3PS4", "space_group": "Pmn2_1", "property": "barrier to an ion's migration", "of": {"ion": "Ag", "charge": 1, "mechanism": "vacancy", "path": "the easiest that leads in all three directions"}, "method": {"name": "r²SCAN in a supercell, on paths from nudged elastic bands in the learned potential PET-MAD", "program": "The DFT code, with UPET 0.3.1 and ASE 3.30 for the paths", "known_error": "For vacancies of singly charged cations in eleven crystals in our tests, plain r²SCAN missed measured barriers by 0.1 eV on average, and at worst by 0.3 eV."}, "notes": ["The barrier is the least energy, above the lowest form of one isolated vacancy, at which the hops that were found join into one network in three directions. The energy to make the vacancy, its binding to other defects, and zero-point motion are left out.", "The supercell has 64 atoms and repeats every 12.2 Å, with the crystal's lattice held. The vacancy is made by removing Ag⁺, against a uniform background charge, so no polaron goes with it.", "The potential's own values and the size corrections come from structures that the learned potential PET-MAD relaxed and DFT didn't. The potential was trained on r²SCAN, and has no notion of charge.", "Each energy has its own size correction, for the strain between the defect and its periodic copies, which the potential finds in a cell of 256 atoms.", "An element's sites are numbered in the order in which the structure lists them.", "Fixed settings of the search for hops, unless a run says otherwise: BFGS relaxes the defect's forms to 0.015 eV/Å or for 150 steps, whichever comes first. A band starts with 5 to 9 images between its ends, and has springs of 1 eV/Å² and the improved tangent. FIRE moves it to 0.3 eV/Å or for 25 steps, and then, with its top image climbing and looser limits for the others, to 0.04 eV/Å or for 80 steps. A band that passes a resting place is split there. A top image that hasn't settled is then moved on its own, by BFGS. A hop is given up if its ends relax to other places, if over 0.12 eV/Å is left on its top image, or if an atom jumps over 2.2 Å between images. In a larger cell BFGS relaxes each form and saddle to 0.01 eV/Å or for 110 steps, with a saddle kept from moving along its band. Any band still running 120 minutes into the search is stopped, and so is any relaxation at 180 minutes.", "Fixed settings of DFT's correction of a hop: it takes up to 10 quasi-Newton steps, which start from the potential's force constants and move no atom over 0.2 Å. They end once the next is predicted to change the energy by under 0.02 eV, or 0.06 after the last that is allowed, and that change is added. A saddle whose first forces reach 0.15 eV/Å (rms) is also tested by a step off it, if any step is left.", "The remaining notes are on the crystal's structure and ground state.", "r²SCAN puts Cu's and Ag's filled d levels too high, so such a compound's gap is typically 0.6 to 1.1 eV too narrow, and can close."], "caution": "Some of these results are doubtful; see the notes after them.", "values": {"barrier_in_all_three_directions_eV": 0.42, "hops_calculated_in_DFT": [{"between": "Ag2 and Ag1", "length_Å": 4.37, "saddle_above_the_lowest_form_eV": 0.42}], "energy_above_the_lowest_form_eV": {"Ag2": 0.0, "Ag1": 0.04}, "neighbours_of_the_moving_ion": {"at_the_limiting_saddle": "3 S at 2.49 to 2.69 Å, 2 more S at 3.12 to 3.34 Å and 2 P at 3.56 to 3.96 Å", "nearest_other_atom_there": "Ag at 3.01 Å", "nearest_S_there_had_they_not_moved": "2.19 to 2.74 Å", "nearest_S_when_it_is_on_its_lattice_site": "4 at 2.55 to 2.64 Å"}, "size_correction_in_the_barrier_eV": -0.03, "by_the_learned_potential_alone": {"barrier_in_all_three_directions_eV": 0.42, "energies_along_the_limiting_hop_without_size_correction_eV": [0.0, 0.12, 0.28, 0.43, 0.44, 0.45, 0.41, 0.32, 0.21, 0.11, 0.04], "limiting_hop_bows_by_Å": 1.0}}, "structure": {"cell": {"a": 7.64, "b": 6.902, "c": 6.518}, "sites": [["Ag", "2a", 0, 0.1469, 0], ["Ag", "4b", 0.2245, 0.3006, 0.4476], ["P", "2a", 0, 0.806, 0.4711], ["S", "2a", 0, 0.0776, 0.6022], ["S", "2a", 0, 0.8084, 0.157], ["S", "4b", 0.2202, 0.6577, 0.5694]], "relaxed_in": "r²SCAN", "starting_structure": "a measured one from the Crystallography Open Database"}, "ground_state": {"method": "r²SCAN", "program": "dft", "energy_above_hull_meV_per_atom": 0, "magnetic_order": "none"}, "notes_on_the_results": {"notes": ["As the potential relaxes it, without DFT, the vacancy is lowest at Ag2. It is 0.01 eV higher at Ag1.", "The path also needs 2 other kinds of hop, with lower saddles, which this calculation left to the potential.", "On the potential's vacancy and saddle, r²SCAN found forces of 0.17 eV/Å (rms). Relaxing them in r²SCAN moved atoms by up to 0.26 Å. That took 2 steps for the vacancy and 2 steps for the saddle.", "The easiest path, which crosses the crystal in the ac plane, takes 0.31 eV, by a calculation that rests partly on structures which only the potential relaxed.", "In the supercell the potential has 0.26 eV for the saddle that limits its own easiest path, and on the same structures, with no atom moved, a second potential, PET-OMat, has 0.29 eV.", "The search follows a limited number of forms and hops, and can miss a lower path. Of 11 candidate hops, 9 were followed to a saddle."]}, "run_times": {"this_property": ["The learned potential PET-MAD, relaxations and nudged elastic bands for a vacancy's hops (63 atoms, at least 9 paths, minima and saddles relaxed again with 255 atoms): 4.0 min on 16 vCPUs (Intel Xeon).", "The learned potential PET-MAD, finite-difference Hessian to precondition DFT's steps, 3 runs (63 atoms): 34 to 48 s each on 4 vCPUs, summing to 2.0 min.", "r²SCAN single point, 9 runs (63 atoms, 1 k-point, charged cell): 24 to 39 s each on 4 vCPUs (Intel Xeon), summing to 4.6 min.", "Together these used 91 vCPU-minutes."]}}